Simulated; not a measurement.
{"formula": "Sc4CuZnAl2", "space_group": "R-3m", "property": "optical response and colour of a metal", "method": {"name": "r²SCAN", "program": "dft", "known_error": "In our tests on 21 metals, its reflectance near 633 nm missed the measured one by 4 percentage points in the median, but by 19 to 28 in copper, TiN and AuAl₂, and in an earlier test by 38 in VN."}, "notes": ["The spectrum is that of independent particles, without local fields or spin–orbit coupling. The free electrons' damping isn't calculated, but taken as 0.1 eV. The transitions between bands are smeared by 0.1 eV, and their lifetimes, which would smooth peaks and dips, are left out.", "A reflectance is a flat surface's at normal incidence, and the colour is that of its mirror reflection in daylight. They and ε are means over polarisations. The film is free-standing and has that mean ε, and the sunlight is AM1.5G. The sphere is far smaller than the wavelength, and a value for a range is a mean over photon energy.", "The lowest plasmon is taken as the first energy at which ε₁ rises through zero with an ε₂ under 2, or under 5 if that zero is sharp. The strongest peak of energy loss can lie far higher. Over 8 eV ε₁ often grazes zero, so the plasmon can be many eV wide, and another zero could have counted. Its energy hasn't been tested against measurement."], "values": {"unscreened_plasma_energy_of_free_electrons_eV": 3.25, "polarisation_of_plasmon_and_onset": "none, as they are those of the mean ε", "lowest_plasmon_eV": 13.76, "interband_onset_eV": null, "reflectance_percent": {"450 nm": 46, "550 nm": 52, "633 nm": 55, "650 nm": 56}, "permittivity_at_633_nm": {"ε1": -0.87, "ε2": 21}, "interband_ε2": {"0.5 eV": 50, "0.75 eV": 10, "1 eV": 9.2, "1.25 eV": 18, "1.5 eV": 29, "2 eV": 20, "3 eV": 11, "5 eV": 8.0}, "plasmonic_quality_−ε1/ε2_at_633_nm": 0.04, "colour_CIELAB": {"L*": 77, "a*": 0, "b*": 5, "C*": 5}, "sunlight_absorbed_by_an_opaque_piece_percent": 47, "daylight_through_a_10_nm_film_percent": 26, "width_of_hyperbolic_range_eV": 0.0, "absorption_of_a_small_sphere_in_water_um2_per_um3": {"400 to 700 nm": 17, "700 to 1350 nm": 4.6}, "mean_interband_ε2_from_800_to_2500_nm": 18}, "structure": {"cell": {"a": 4.731, "c": 23.17}, "sites": [["Sc", "6c", 0, 0, 0.1232], ["Sc", "6c", 0, 0, 0.3734], ["Cu", "3a", 0, 0, 0], ["Zn", "3b", 0, 0, 0.5], ["Al", "6c", 0, 0, 0.2491]], "relaxed_in": "r²SCAN", "starting_structure": "a calculated one from the Alexandria database"}, "ground_state": {"method": "r²SCAN", "program": "dft", "energy_above_hull_meV_per_atom": 30, "magnetic_order": "none"}, "notes_on_the_results": {"notes": ["The free electrons' plasma energy is 3.25 eV (3.2 across c and 3.3 along c). The mean ε₁ first rises through zero at 0.89 eV, but with an ε₂ of 9.9 that is too damped to count as a plasmon. The lowest zero that is sharp, or has little loss, is the plasmon at 13.76 eV.", "Up to 8 eV, the mean ε₂ of the transitions between bands has local peaks of 28 at 1.6 eV and 11 at 6.2 eV. It is already over 1 at 0.3 eV, the lowest energy that is looked at, so no onset is given. A clear window, in which it stays under 1 just above the plasmon, is looked for only where the plasmon lies under 5 eV.", "Between 0.5 and 5 eV, a small sphere of it in water absorbs with its most prominent peak at 0.86 eV, where its cross-section for each volume is 9.1 μm² per μm³ and ε is −2.7 + 10i for the polarisation that absorbs most. By 5 eV that cross-section has risen further, to 62. The sphere's plasmon needs ε₁ near −3.5 and a small ε₂.", "From 3.23 eV to 3.70 eV, ε₁ is negative for one polarisation and positive for another, and that is the widest of several such stretches. But to count as hyperbolic it has to be larger in size than ε₂ in both, and no such range is 0.05 eV wide. Within that stretch it comes nearest at 3.65 eV, where ε is −0.19 + 9.6i across c and 0.20 + 10i along c."]}, "run_times": {"this_property": ["r²SCAN single point with independent-particle optics (8 atoms, 500 k-points, 105 bands, k·p interpolation between the k-points): 47 s on 4 vCPUs (AMD EPYC)."]}}